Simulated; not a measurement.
{"formula": "CrNbMoO6", "space_group": "C2/c", "property": "refractive index and optical absorption", "method": {"name": "r²SCAN+U by independent particles, moved to HSE06's gap, without excitons, local fields, phonons or spin–orbit coupling", "program": "dft", "known_error": "We have no test on magnets, and in our tests on 54 other crystals with direct gaps over 1.2 eV, it missed the refractive index measured below the gap by 3% on average."}, "notes": ["In a magnet one shift for all transitions is crude, and those within an ion's own shell, which colour many such crystals, are missing.", "The onsets share the error of HSE06's gap. In our tests on 44 magnetic insulators of 3d metals, HSE06 missed the measured gap, mostly an edge of absorption, by 0.7 eV on average, and was usually too wide.", "Coordinates of k are in the reciprocal axes of the conventional cell.", "The remaining notes are on the crystal's structure and ground state.", "The gap in r²SCAN+U may be too narrow, but a U on Mo or W can also open a gap in a crystal that is really a metal.", "r²SCAN+U can choose the wrong magnetic order, or give one to a crystal that really has none.", "With a U, an order of the d orbitals can distort a crystal far more than it really does."], "caution": "Some of these results are doubtful; see the notes after them.", "structure": {"cell": {"a": 5.061, "b": 8.661, "c": 8.996, "beta": 91.12}, "sites": [["Cr", "4e", 0, 0.3322, 0.25], ["Nb", "4e", 0, 0.6622, 0.25], ["Mo", "4a", 0, 0, 0], ["O", "8f", 0.1603, 0.4975, 0.6308], ["O", "8f", 0.1623, 0.1644, 0.6323], ["O", "8f", 0.1636, 0.1686, 0.1294]], "relaxed_in": "r²SCAN+U (U = 1 eV on Cr and 2.7 eV on Mo)", "starting_structure": "a calculated one from the Alexandria database"}, "values": {"refractive_index_at_long_wavelengths": 2.62, "electronic_permittivity": 6.88, "refractive_index_at_589_nm": 2.71, "refractive_index_at_589_nm_by_polarisation": {"at 12° from c": 2.48, "at 13° from a": 2.69, "along b": 2.95}, "birefringence_at_long_wavelengths": 0.179, "birefringence_at_589_nm": 0.463, "abbe_number": null, "onset_of_direct_absorption_at_1_per_μm_eV": 1.44, "onset_above_band_gap_eV": 0.34, "onset_of_direct_absorption_at_10_per_μm_eV": 2.89, "direct_absorption_at_589_nm_per_μm": 6.3, "efficiency_of_an_ideal_solar_cell_0.5_μm_thick_by_direct_absorption_percent": 23.4}, "ground_state": {"method": "r²SCAN+U", "program": "dft", "energy_above_hull_meV_per_atom": 68, "magnetic_order": "ferromagnetic"}, "notes_on_the_results": {"notes": ["Every transition is moved up by 0.29 eV, which makes the least direct gap 1.13 eV, as in HSE06. The band gap in HSE06 is 1.10 eV, and without phonons nothing is absorbed between the two.", "The transition across r²SCAN+U's least direct gap, at the zone-boundary point k = (0, 1, 0), is forbidden or nearly so: its Kane energy 2|p|²/m is under 0.01 eV. The first transition at that point whose mean Kane energy is 1 eV or more lies 2.06 eV higher.", "Direct absorption that is under 1 per μm, but can still matter in a thick piece, begins at the least direct gap of 1.13 eV.", "Some polarisation reaches 1 per μm at 1.40 eV, and at 1.60 eV all of them do, a spread of 0.20 eV. The first polarisation lies at 18° from c and the last at 20° from a, 87° apart.", "Up to 8 eV, the mean ε₂, smoothed by 0.1 eV, has peaks of 2.0 at 1.7 eV, 5.3 at 4.1 eV and 7.1 at 5.5 eV.", "Light of 589 nm lies above the direct gap, so the index there is the real part of a complex one, which we haven't tested and which can change fast with the wavelength. The mean index rises by 0.1066 from 656 to 486 nm, for an Abbe number of 16.0, which doesn't count, since the crystal absorbs at or near those wavelengths.", "Sunlight (AM1.5G) offers 44.2 mA/cm² above the band gap of 1.10 eV, of which a film 500 nm thick on a mirror, with no reflection at its front, absorbs 31.7. With only the radiative loss of a perfect absorber with that gap, a film's efficiency would be 23.4%.", "HSE06 can hold up moments and open a false gap in a compound of a 4d or 5d metal that is really a metal, as many ruthenates and molybdates are.", "The remaining notes are on the crystal's structure and ground state.", "The crystal's relaxation began in space group P-31c with 18 atoms in the primitive cell, and didn't keep that symmetry.", "The gap depends on the magnetic order: on the k-points of the final runs in r²SCAN+U, an order with opposed spins at +2.7 meV per Cr or Mo atom has a gap about 0.4 eV wider than the given order's."]}, "run_times": {"this_property": ["HSE06 single point with band energies, 2 runs (18 atoms, 32 k-points, bands at 5 k-points, spin-polarised): 40 to 43 s each on 16 vCPUs (AMD EPYC).", "PBEsol+U single point, 2 runs (18 atoms, 18 k-points, spin-polarised): 8 s each on 4 vCPUs (AMD EPYC).", "PBEsol+U search for the lowest filling of the orbitals (18 atoms, 18 k-points, spin-polarised, light settings): 79 s on 4 vCPUs (AMD EPYC).", "r²SCAN+U single point with independent-particle optics (18 atoms, 180 k-points, 159 bands, k·p interpolation between the k-points, spin-polarised): 62 s on 16 vCPUs (AMD EPYC).", "r²SCAN+U single point with independent-particle optics (18 atoms, 180 k-points, 1 k-point for the optics, 53 empty bands, spin-polarised): 40 s on 16 vCPUs (AMD EPYC).", "Together these used 56 vCPU-minutes."]}}